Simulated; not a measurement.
{"formula": "Ca2HfO4", "space_group": "Pbam", "property": "point defect", "of": {"defect": "interstitial Ca"}, "method": {"name": "HSE06 supercell at one k-point, with the atoms held where r²SCAN left them after a search in PBEsol, and corrected for its size", "program": "VASP 6.6.1, with our DFT code for the band gap and the permittivities, and pydefect 0.10.1 for the correction", "known_error": "This sort of defect wasn't checked systematically, but donors' levels deeper than 0.1 eV were 0.3 eV from measured ones on average, and anion vacancies' 0.5 eV."}, "notes": ["Charges from +2 to 0 were calculated, in a supercell of 84 atoms whose images lie 11.3 Å apart. There, at one mean-value k-point, away from Γ, VASP relaxed seven defect structures with PBEsol, and then, with r²SCAN, the best at each charge that the defect held. A relaxation stops, often at its first step in the second functional, once it is predicted to gain under 4 meV more in the first or 8 meV in the second, and that gain is counted. One that runs out of steps may have up to 50 meV left. The size correction (after Kumagai and Oba) uses a static permittivity of 12 to 23 by axis.", "VASP then ran HSE06 on three of the defect's structures and on the perfect cell, with the atoms held. Those are the states that were stable in r²SCAN or might become so, and the hybrid hasn't tested any other charge. The valence-band top is the perfect cell's highest level, moved by r²SCAN's step from its k-point to the true top, and the gap of 5.5 eV is HSE06's by our DFT code. These values leave out spin–orbit coupling, which hardly changes the ground state's gap.", "Only its likeliest places were calculated, so a lower one may have been missed. Only the nearest neighbours are listed, so longer bonds may be left out.", "The remaining notes are on the crystal's structure and ground state.", "The gap in r²SCAN is typically 20 to 30% too narrow, by our tests."], "caution": "Some of these results are doubtful; see the notes after them.", "values": {"host_band_gap_eV": 5.47, "stable_charges": null, "transition_levels": [{"charges": "+2/+1", "above_valence_band_eV": null, "below_conduction_band_eV": null}, {"charges": "+1/0", "above_valence_band_eV": null, "below_conduction_band_eV": null}]}, "structure": {"cell": {"a": 5.709, "b": 9.847, "c": 3.263}, "sites": [["Ca", "4g", 0.0668, 0.3195, 0], ["Hf", "2b", 0, 0, 0.5], ["O", "4g", 0.2278, 0.0444, 0], ["O", "4h", 0.1378, 0.8065, 0.5]], "relaxed_in": "r²SCAN", "starting_structure": "a calculated one from the Materials Project"}, "ground_state": {"method": "r²SCAN", "program": "our DFT code", "energy_above_hull_meV_per_atom": 3, "magnetic_order": "none"}, "notes_on_the_results": {"notes": ["As the Fermi level rises through the gap, the defect's charge seems to go from +2 to +1, then 0. (+2/+1) isn't settled: at a charge of +1, the study in r²SCAN, with self-interaction taken out, traps its electron, and the hybrid binds it less than that study does, and by under 0.6 eV if at all, on a structure from that study. Whatever that state's energy, the charges +2 and 0 cross 4.95 eV above the valence-band top and 0.52 eV below the conduction-band bottom. (+1/0) isn't settled: at a charge of +1, the study in r²SCAN, with self-interaction taken out, traps its electron, and the hybrid binds it less than that study does, and by under 0.6 eV if at all, on a structure from that study. The charge of 0 may not be stable at all, since the state at a charge of +1 may lie lower. No negative state was found to be stable in the gap.", "Counting from the valence-band top, the study from r²SCAN's energies, in the same gap, has (+2/+1) at 4.47 eV; (+1/0) unsettled at 5.29 eV. That study's energy at a charge of +1 isn't plain r²SCAN's, whose self-interaction tends to spread a carrier. The trapped electron's energy is taken from its orbital, as calculated in the same structure without that carrier.", "At a charge of +2, it has 5 O at 2.26 to 2.64 Å and 2 Ca at 2.72 Å. At a charge of 0, it has 5 O at 2.16 to 2.58 Å, and one Hf atom has moved 1.1 Å away from it.", "With self-interaction taken out, the study in r²SCAN traps an electron 1.00 eV from the conduction-band bottom, at a charge of +1. Methods can differ by half an eV or more on such a carrier, even on one structure.", "No run was made at a negative charge, since the search stops where PBEsol shows no level of the defect's own for more electrons, so such a state isn't ruled out.", "These further numbers aren't settled. A state at a charge of +1 isn't counted, since a carrier is bound less than in r²SCAN with its self-interaction taken out. If it is counted, then by HSE06's own states, at +2, +1 and 0, (+2/+1) lies 0.57 eV below the conduction-band bottom, and (+1/0) lies 0.47 eV below the conduction-band bottom.", "HSE06 often makes so wide a gap too narrow, by a few tenths of an eV or, in the widest, by over 2 eV, so levels may lie further from one edge or both than is given, and one just inside the true gap may be missed.", "The remaining notes are on the crystal's structure and ground state.", "Learned potentials relaxed some other structures of this formula and put them higher, and DFT didn't calculate them, so one may still be lower."]}, "run_times": {"this_property": ["Our DFT code, r²SCAN single point (14 atoms, 60 k-points): 6 s on 4 vCPUs (AMD EPYC).", "Our DFT code, HSE06 single point with band energies (14 atoms, 30 k-points, bands at 2 k-points): 39 s on 16 vCPUs (AMD EPYC).", "Our DFT code, r²SCAN single point with band energies (14 atoms, 135 k-points, bands at 4 k-points): 11 s on 4 vCPUs (AMD EPYC).", "Our DFT code, r²SCAN DFPT Γ-point phonons, permittivity and Born charges with their ground state (14 atoms, 60 k-points, further k-points of its own for the field's response): 1.9 min on 4 vCPUs (Intel Xeon 6975P-C).", "pydefect, finite-size charge corrections, 17 runs: 2 to 4 s each on 4 vCPUs, summing to 49 s.", "Its runs, timed or not, include those on the perfect crystal, and the semilocal search for the defect's structures."]}}